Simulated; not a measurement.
{"formula": "K2PtH4", "space_group": "P4_2/mnm", "property": "lattice thermal conductivity", "of": {"temperature_K": 600}, "method": {"name": "the phonons' Boltzmann equation with three-phonon, four-phonon and isotope scattering, and wave-like tunnelling between branches, on forces from r²SCAN", "program": "The DFT code, phono3py 4.13 and FourPhonon 1.3, with our own scripts for the force constants", "known_error": "In our tests near 300 K, some in PBEsol, crystals that were too anharmonic for this method or had imaginary modes came out at 0.3 to 4 times the measured value."}, "notes": ["The crystal is taken as perfectly ordered, and any mixing of its elements on one kind of site, as in a solid solution, would usually lower the conductivity, and greatly if their masses differ widely.", "Wavevectors q are in the reciprocal axes of the conventional cell.", "The values leave out spin–orbit coupling.", "The remaining notes are on the crystal's structure and ground state.", "The gap in r²SCAN is typically 20 to 30% too narrow, by our tests.", "With spin–orbit coupling a gap in r²SCAN is usually too narrow, so it needn't be nearer the real one than the gap without."], "caution": "Some of these results are doubtful; see the notes after them.", "structure": {"cell": {"a": 5.583, "c": 8.107}, "sites": [["K", "4d", 0, 0.5, 0.25], ["Pt", "2a", 0, 0, 0], ["H", "4e", 0, 0, 0.2032], ["H", "4f", 0.2088, 0.2088, 0]], "relaxed_in": "r²SCAN", "starting_structure": "a calculated one from the Materials Project"}, "values": {"conductivity_W_per_m_K": null}, "ground_state": {"method": "r²SCAN", "program": "dft", "energy_above_hull_meV_per_atom": 0, "magnetic_order": "none"}, "notes_on_the_results": {"notes": ["The conductivity isn't settled, since in displacements as large as thermal motion's at 600 K the cubic forces are 30.3% of the harmonic ones, and we trust force constants of the lattice at rest only up to 30%. The fitted force constants give no imaginary phonon.", "The calculation gives its phonons a mean width of 32.6% of their frequencies, counting none as over 100%, which is too wide for the method, whose limit is 8%. That width may be the method's error, since the crystal has stiff bonds, with phonons up to 2082 cm⁻¹, and where such bonds swing, as in a molecular ion, this method can overstate four-phonon scattering. Without four-phonon scattering, whose calculated rates are unsure once they are so high, the mean width would be 4.1%. The solution itself came to 1.87 W/(m K), as a mean over directions. That and the figures below may be far off, and count as no values. In our tests, crystals that were too anharmonic mostly came out at 0.4 to 0.9 times their measured conductivities, but CuI at 4 times. The force constants were fitted to the forces in 72 randomly displaced supercells, with Born charges found by perturbation theory with r²SCAN.", "By direction, the solution came to 1.72 W/(m K) in the plane of a and b, and 2.15 along c.", "The heat capacity is 1.77 MJ/(m³ K). In displacements as large as classical thermal motion's, the cubic forces are 30% of the harmonic ones. The strongest bonds set that figure, which says little of a loosely held atom. Over all the modes, most of which carry little heat, the phonons' widths are on average 32.6% of their frequencies, and would be 4.1% without four-phonon scattering. Four-phonon collisions make 22% of the scattering of those that carry the heat.", "Half of the heat is carried by phonons below 36 cm⁻¹, and nine tenths below 94, in a spectrum that reaches 2082 and whose widest gap runs from 886 to 1658. Half is carried by free paths of over 8.7 nm, in modes that hold 1.5% of the heat capacity. Half is carried by phonons that are faster than 1.5 km/s, and half by those that live longer than 5.7 ps. These medians follow whichever modes still carry the heat, so more scattering can raise them.", "By frequency, in steps of 20 cm⁻¹ from zero, the shares of the heat are 26, 31, 25, 6, 2 and 5%, with 4% above 120. By branch, counted from the lowest at each wavevector, the first 6 carry 22, 23, 26, 8, 8 and 2%, and the other 36 together 11%.", "These are the 8 modes with the largest shares of the heat on this mesh of 567 wavevectors, each with its number of equivalent wavevectors, its frequency, speed and lifetime, and their joint share: branch 2 at q = (1/9, 0, 0), ×4, 11 cm⁻¹, 1.6 km/s, 110 ps, 6.8%; branch 1 at q = (1/9, 0, 1/7), ×8, 14 cm⁻¹, 1.5 km/s, 48 ps, 4.2%; branch 3 at q = (0, 0, 1/7), ×2, 16 cm⁻¹, 2.7 km/s, 55 ps, 4.0%; branch 3 at q = (1/9, 0, 0), ×4, 19 cm⁻¹, 2.8 km/s, 17 ps, 3.3%; branch 3 at q = (1/9, 1/9, 0), ×4, 27 cm⁻¹, 2.8 km/s, 18 ps, 2.8%; branch 3 at q = (1/9, 1/9, 1/7), ×8, 31 cm⁻¹, 2.6 km/s, 9.4 ps, 2.2%; branch 2 at q = (1/9, 0, 1/7), ×8, 14 cm⁻¹, 1.5 km/s, 21 ps, 1.9%; branch 1 at q = (1/9, 1/9, 1/7), ×8, 17 cm⁻¹, 1.5 km/s, 23 ps, 1.8%. The modes nearest Γ also stand for the longer waves that the mesh misses, so their shares, and those of the lowest frequencies, depend on the mesh. The four-phonon rates are sampled at random, so the lifetime and share of a mode that is scattered mostly that way can be far off.", "It would be 22% higher without four-phonon scattering, the same with one isotope of each element, and 1% lower by relaxation times, which treat every collision as resisting the flow. Tunnelling between modes gives 49% of it, or 0.92 W/(m K), which is left out of the shares of the heat above. Our own correction for the longest sound waves, which phono3py's mesh samples poorly, gives 6% of the conductivity. In grains of 100 nm, whose walls scatter every phonon, it is 1.68 W/(m K), or 90% as much. That includes 0.92 W/(m K) of tunnelling, which was calculated again with the walls' scattering added to the modes' widths. Of the heat in those grains, tunnelling aside, half is carried below 40 cm⁻¹ and nine tenths below 104, and the lowest three branches carry 65%. With tunnelling, the conductivity within such a grain is 1.53 W/(m K) along a, 1.53 along b and 1.98 along c. Tunnelling isn't calculated again for the mean values without four-phonon scattering and with one isotope of each element, but is held at 0.92 W/(m K).", "By the fitted force constants, the lowest optical mode at Γ is 56 cm⁻¹, moving the atoms mostly perpendicular to c, with 90% of its kinetic energy on Pt; and the lowest mode of the waves that double the cell, at Z, is 30 cm⁻¹, moving the atoms mostly perpendicular to c, with 67% of its kinetic energy on Pt and 31% on K. Under 40 cm⁻¹ the fit can be off by tens of cm⁻¹, and can hide a weak instability. A mode can be low because its atoms are heavy, so these shares needn't show which atom is held most loosely.", "At 600 K its phonons are strongly damped. Heat then also shifts their frequencies, which is left out, and can change the value by a third or more. The widths and the four-phonon share may be too high, and the conductivity too low, since the crystal has stiff bonds, with phonons up to 2082 cm⁻¹, and where such bonds swing, as in a molecular ion, this method can overstate four-phonon scattering. Hydrogen's zero-point motion is large, and its effect on the force constants is left out. In our test, r²SCAN gave LiH 1.5 times its measured conductivity, and NaH 3 times a pressed pellet's.", "A separate calculation of its harmonic spectrum, by frozen waves, found no imaginary mode at its own wavevectors."]}, "run_times": {"this_property": ["Drawing of randomly displaced supercells: 2 s on 4 vCPUs (Intel Xeon).", "r²SCAN single point, 64 runs: from 7 s (56 atoms, 2×2×2 k-mesh) to 15 s (70 atoms, 2×2×2 k-mesh) on 16 vCPUs (AMD EPYC), summing to 11 min.", "r²SCAN single point, 12 runs (42 atoms): from 12 s (6 k-points) to 20 s (2×2×2 k-mesh) on 4 vCPUs (AMD EPYC), summing to 3.3 min.", "r²SCAN DFPT permittivity and Born charges with their ground state (14 atoms, 36 k-points, further k-points of its own for the field's response): 9 s on 16 vCPUs (AMD EPYC).", "phono3py and FourPhonon, phonon Boltzmann transport with three-phonon scattering and randomly sampled four-phonon processes, after a fit of force constants to given forces (14 atoms, 567 three-phonon q-points): 2.2 min on 16 vCPUs (AMD EPYC).", "Together these used 3.9 vCPU-hours."]}}